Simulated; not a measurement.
{"formula": "Sr6PN2F3", "space_group": "C2/m", "property": "electric field gradients and quadrupole couplings", "method": {"name": "r²SCAN", "program": "dft", "known_error": "In our tests on 74 crystals, 83 quadrupole couplings of various elements lay typically 10% from the measured ones, and within 25% four times in five, though small ones can be far off."}, "notes": ["The gradients are for atoms at rest. Vzz is the tensor's principal value of largest size. A coupling is the size of eQVzz/h, for the isotope's tabulated quadrupole moment Q (Stone, IAEA, INDC(NDS)-0833, 2021). A site's number counts its element's sites in the structure's order.", "The remaining notes are on the crystal's structure and ground state.", "The gap in r²SCAN is typically 20 to 30% too narrow, by our tests."], "structure": {"cell": {"a": 6.83, "b": 12.098, "c": 6.581, "beta": 106.78}, "sites": [["Sr", "4i", 0.3114, 0, 0.7759], ["Sr", "8j", 0.2442, 0.1848, 0.2261], ["P", "2a", 0, 0, 0], ["N", "4g", 0, 0.3345, 0], ["F", "2d", 0, 0.5, 0.5], ["F", "4h", 0, 0.1994, 0.5]], "relaxed_in": "r²SCAN", "starting_structure": "a calculated one from the Alexandria database"}, "values": {"sites": {"Sr1": {"Vzz_1e21_V_per_m2": 8.32, "asymmetry": 0.68, "isotope": "87Sr", "quadrupole_coupling_size_MHz": 61.4, "highest_NQR_line_MHz": 9.84}, "Sr2": {"Vzz_1e21_V_per_m2": 6.05, "asymmetry": 0.38, "isotope": "87Sr", "quadrupole_coupling_size_MHz": 44.6, "highest_NQR_line_MHz": 7.35}, "P": {"Vzz_1e21_V_per_m2": 3.76, "asymmetry": 0.05}, "N": {"Vzz_1e21_V_per_m2": 0.95, "asymmetry": 0.4, "Vzz_axis": "at 53° to its shortest bond (to Sr)", "isotope": "14N", "quadrupole_coupling_size_MHz": 0.468, "highest_NQR_line_MHz": 0.397}, "F1": {"Vzz_1e21_V_per_m2": 1.53, "asymmetry": 0.67}, "F2": {"Vzz_1e21_V_per_m2": 1.23, "asymmetry": 0.76}}}, "ground_state": {"method": "r²SCAN", "program": "dft", "energy_above_hull_meV_per_atom": 91, "magnetic_order": "none"}, "notes_on_the_results": {"notes": ["By Löwdin's projections, N's p orbital along the axis of Vzz holds 1.40 electrons, and the two across it 1.42 each on average. These counts move charge from anions to cations, so they compare only between sites with like neighbours, and to about 0.03 electron. In our tests an imbalance of under 0.2 electron followed the gradient poorly."]}, "run_times": {"this_property": ["r²SCAN single point with electric field gradients (12 atoms, 160 k-points): 18 s on 4 vCPUs (AMD EPYC).", "r²SCAN single point (12 atoms, 160 k-points): 25 s on 4 vCPUs (AMD EPYC).", "Together these used 2.9 vCPU-minutes."]}}